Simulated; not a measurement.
{"formula": "ScTaNb2C4", "space_group": "P2/m", "property": "electric field gradients and quadrupole couplings", "method": {"name": "r²SCAN", "program": "dft", "known_error": "In our tests on 74 crystals, 83 quadrupole couplings of various elements lay typically 10% from the measured ones, and within 25% four times in five, though small ones can be far off."}, "notes": ["The gradients are for atoms at rest. Vzz is the tensor's principal value of largest size. A coupling is the size of eQVzz/h, for the isotope's tabulated quadrupole moment Q (Stone, IAEA, INDC(NDS)-0833, 2021). A site's number counts its element's sites in the structure's order.", "Spin–orbit coupling is left out, which can move the gradients at and beside Ta. In our tests it moved some heavy elements' by next to nothing, and Bi's in Bi₂Se₃ by over half."], "caution": "Some of these results are doubtful; see the notes after them.", "structure": {"cell": {"a": 5.512, "b": 3.179, "c": 5.512, "beta": 109.26}, "sites": [["Sc", "1a", 0, 0, 0], ["Ta", "1e", 0.5, 0.5, 0], ["Nb", "1f", 0, 0.5, 0.5], ["Nb", "1g", 0.5, 0, 0.5], ["C", "2m", 0.2549, 0, 0.7498], ["C", "2n", 0.2586, 0.5, 0.2562]], "relaxed_in": "r²SCAN", "starting_structure": "a calculated one from the Alexandria database"}, "values": {"sites": {"Sc": {"Vzz_1e21_V_per_m2": 0.28, "asymmetry": 0.5, "isotope": "45Sc", "quadrupole_coupling_size_MHz": 1.51, "highest_NQR_line_MHz": 0.316}, "Ta": {"Vzz_1e21_V_per_m2": -5.88, "asymmetry": 0.39, "isotope": "181Ta", "quadrupole_coupling_size_MHz": 451, "highest_NQR_line_MHz": 95.1}, "Nb1": {"Vzz_1e21_V_per_m2": -2.54, "asymmetry": 0.31, "Vzz_axis": "at 31° to its shortest bond (to C)", "isotope": "93Nb", "quadrupole_coupling_size_MHz": 19.6, "highest_NQR_line_MHz": 3.25}, "Nb2": {"Vzz_1e21_V_per_m2": -2.01, "asymmetry": 0.14, "Vzz_axis": "at 46° to its shortest bond (to C)", "isotope": "93Nb", "quadrupole_coupling_size_MHz": 15.6, "highest_NQR_line_MHz": 2.59}, "C1": {"Vzz_1e21_V_per_m2": -0.09, "asymmetry": 0.28}, "C2": {"Vzz_1e21_V_per_m2": 0.06, "asymmetry": 0.9}}}, "ground_state": {"method": "r²SCAN", "program": "dft", "energy_above_hull_meV_per_atom": 5, "magnetic_order": "none"}, "notes_on_the_results": {"notes": ["By Löwdin's projections, Nb1's d orbitals hold 3.87 electrons, and dxy + dx²−y² − (dxz + dyz)/2 − dz² is −0.06, with z along the axis of Vzz; Nb2's d orbitals hold 3.86 electrons, and dxy + dx²−y² − (dxz + dyz)/2 − dz² is −0.03, with z along the axis of Vzz. These counts move charge from anions to cations, so they compare only between sites with like neighbours, and to about 0.03 electron. A positive imbalance makes Vzz more positive, but uneven p orbitals, which aren't counted, often outweigh it.", "At Sc, Ta, C1 and C2, a coarser mesh of k-points may change the gradient by up to a quarter, or by 0.04 × 10²¹ V/m² where it is small.", "Where the asymmetry is near 1, Vzz's sign and axis say little."]}, "run_times": {"this_property": ["r²SCAN single point with electric field gradients, 2 runs (8 atoms): 12 s (1,920 k-points) and 22 s (4,290 k-points) on 16 vCPUs (AMD EPYC).", "r²SCAN single point (8 atoms, 1,008 k-points): 9 s on 16 vCPUs (AMD EPYC).", "Together these used 11 vCPU-minutes."]}}